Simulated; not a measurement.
{"material": "AlN with Ca on 25% of the cation sites and Hf on 25% of the cation sites, stress-free", "series": ["AlN with 12 X on cation sites and 12 Hf on cation sites, in a cell of 48 formula units, stress-free: the element X changes", "AlN with 12 Ca on cation sites and 12 X on cation sites, in a cell of 48 formula units, stress-free: the element X changes", "AlN with n Ca on cation sites and n Hf on cation sites, in a cell of 48 formula units, stress-free: the number n changes"], "method": "Plane-wave PAW DFT in our DFT code, with static nuclei, in a neutral periodic cell of 48 formula units, Al24Ca12Hf12N48. Structures were searched with the learned potential PET-MAD, which also proposed the steps, and relaxed on r²SCAN+rVV10's forces at the k-point (¼, ¼, ¼). Values in r²SCAN, PBEsol and LDA are each relaxed again in that functional, on its own lattice, and HSE06's are single points on the r²SCAN+rVV10 structures. Energies, gaps and charges are taken on four k-points that include Γ, after a search for lower electronic states, which also tries spin in the main method, and in the others if the gap is narrow. A gap is between the last filled and the first empty level there, a defect's included. The smooth cutoff is centred at 570 eV, or 510 eV in HSE06. The cell's size and c/a are free, and it keeps its hexagonal shape. The cations are in one fixed quasi-random arrangement. Coordinations are Hoppe's effective ones, with their weighted bond lengths. The dopants' and vacancies' sites aren't searched again in the reversed state, so it can differ in energy. Uniform reversal is a climbing elastic band on which the columns of atoms along c are held in step. The atoms are otherwise free. A barrier is its top over the starting state. That top wasn't tested for a second unstable direction, so a lower way may lie beside it. The polarisation is half the charge that a reversal moves along c, by Berry phases. Those phases, and the images' and the reversed state's energies, are at (¼, ¼, ¼). The steepest slope is the field along c at which the band's own path would run downhill throughout. Nothing is relaxed in a field, so it only estimates the intrinsic coercive field. Real films switch by nuclei and moving walls, at lower fields. The free path holds no atoms, and its barrier depends on the cell's size. It was searched with PET-MAD, on which its way between the saddles rests. The other methods have only the saddle that is highest in the main one.", "known_errors": ["The checks against measurements give mean differences, for r²SCAN+rVV10 unless another method is named. Our marks were set beforehand. A value's is in brackets, and changes between compositions or stresses have to be within 50% of their size, with 80% going the right way.", "The polarisation, against the remanent one of AlScN, AlBN, AlYN, AlGdN, GaScN and ZnMgO films: 7% off on 15 values (mark 10%); the changes are 37% off; 6 of 6 go the right way. This met our marks.", "The steepest slope of a uniform reversal's energy against its polarisation, in stress-free cells, against alloy films' coercive fields: 4.0 times as large on 9 values (mark 50%). This missed our marks. In clamped AlScN it's 6 times. Films switch by nuclei and moving walls.", "That slope's relative changes, against those of coercive fields: the changes are 39% off; 12 of 14 go the right way. This met our marks.", "Barriers have no measured values. Other dopants weren't checked, nor the effects of vacancies.", "VASP's r²SCAN+rVV10 differs by 1% on 6 barriers (of 228 meV per formula unit on average).", "In undoped crystals, on 24 barriers (of 409 meV per formula unit on average), the differences from the RPA are 3% for r²SCAN+rVV10, 4% for r²SCAN, 8% for PBEsol, 4% for LDA and 2% for HSE06.", "The free path is searched twice, the second time harder, and the lower sound one is kept. ", "Our DFT code warns that the Berry phases' mesh is coarse, but 2×2×4 k-points changed 7 polarisations by 0.2% at most.", "Another quasi-random arrangement of the dopants changed 12 uniform barriers by 4% on average, and 19 meV per formula unit at most."], "starting_state": {"r²SCAN+rVV10": {"a_A": 3.415, "c_A": 5.144, "c_over_a": 1.506, "mean_u": 0.4001, "least_and_most_buckling_of_a_column_A": [0.13, 0.76], "volume_per_cation_site_A3": 25.97, "by_element": {"Al": {"coordination": 3.9, "bond_A": 1.916, "bader_charge_e": 2.48}, "Ca": {"coordination": 4.1, "bond_A": 2.317, "bader_charge_e": 1.44}, "Hf": {"coordination": 3.9, "bond_A": 2.05, "bader_charge_e": 2.29}, "N": {"coordination": 3.3, "bond_A": 1.975, "bader_charge_e": -2.17}}}, "gap_eV": {"r²SCAN+rVV10": 1.97, "HSE06": 2.7}}, "uniform_reversal": {"by the layered hexagonal structure": {"motion": "Each buckled layer flattens, and buckles the other way.", "barrier_meV_per_formula_unit": {"r²SCAN+rVV10": 103.3, "r²SCAN": 114.6, "PBEsol": 70.9, "LDA": 61.7, "HSE06": 104.9}, "polarisation_uC_per_cm2": {"r²SCAN+rVV10": 94.7, "r²SCAN": 95.9, "PBEsol": 93.2, "LDA": 92.1}, "steepest_slope_as_a_field_there_and_back_MV_per_cm": {"r²SCAN+rVV10": [12.7, 12.3], "r²SCAN": [13.8, 13.0], "PBEsol": [9.4, 9.0], "LDA": [8.4, 8.4]}, "reversed_state's_energy_meV_per_formula_unit": {"r²SCAN+rVV10": -9.3, "r²SCAN": -7.9, "PBEsol": -9.9, "LDA": -11.6}, "r²SCAN+rVV10": {"anions'_mean_travel_against_the_cations_A": 0.994, "effective_charge_of_an_anion_over_that_travel_e": -3.09, "images": {"charge_switched_uC_per_cm2": [0.0, 5.8, 13.7, 24.7, 40.3, 61.9, 88.7, 120.7, 144.7, 161.8, 173.9, 182.8, 189.4], "energy_meV_per_formula_unit": [0.0, 4.9, 19.2, 41.6, 69.3, 93.7, 103.2, 90.9, 63.9, 34.5, 10.6, -4.4, -9.3], "largest_force_left_eV_per_A": 0.04}}, "top": {"r²SCAN+rVV10": {"a_A": 3.574, "c_A": 4.496, "c_over_a": 1.258, "mean_u": 0.4911, "least_and_most_buckling_of_a_column_A": [0.0, 0.12], "volume_per_cation_site_A3": 24.87, "by_element": {"Al": {"coordination": 4.1, "bond_A": 1.978, "bader_charge_e": 2.49}, "Ca": {"coordination": 4.7, "bond_A": 2.303, "bader_charge_e": 1.41}, "Hf": {"coordination": 4.5, "bond_A": 2.101, "bader_charge_e": 2.33}, "N": {"coordination": 3.9, "bond_A": 2.05, "bader_charge_e": -2.18}}}, "gap_eV": {"r²SCAN+rVV10": 1.34, "HSE06": 2.03}}}}, "lowest_free_path_found": {"search": "PET-MAD relaxed 10 paths, towards 1 reversed state. The one that was kept, by its r²SCAN+rVV10 top, began as the route by the layered hexagonal structure, taken by single columns. It has 14 high summits in PET-MAD, of which r²SCAN+rVV10 refined 1.", "barrier_meV_per_formula_unit": {"r²SCAN+rVV10": 35.6, "r²SCAN": 35.3, "PBEsol": 33.2, "LDA": 31.9, "HSE06": 32.3}, "PET-MAD": {"deepest_well_on_the_way_under_both_polar_states_meV_per_formula_unit": 5}, "r²SCAN+rVV10": {"barrier_eV_per_cell": 1.71, "barrier_over_the_lowest_uniform_one": 0.34, "columns_at_the_top": {"under a fifth of the way": 11, "on their way": 3, "over four fifths of the way": 10}}, "top": {"r²SCAN+rVV10": {"a_A": 3.443, "c_A": 5.059, "c_over_a": 1.469, "mean_u": 0.4875, "least_and_most_buckling_of_a_column_A": [-0.66, 0.73], "volume_per_cation_site_A3": 25.97, "by_element": {"Al": {"coordination": 3.9, "bond_A": 1.915, "bader_charge_e": 2.48}, "Ca": {"coordination": 4.2, "bond_A": 2.341, "bader_charge_e": 1.44}, "Hf": {"coordination": 4.0, "bond_A": 2.065, "bader_charge_e": 2.31}, "N": {"coordination": 3.3, "bond_A": 1.976, "bader_charge_e": -2.18}}}, "gap_eV": {"r²SCAN+rVV10": 1.82, "HSE06": 2.54}}}, "changes": {"from": "AlN, stress-free", "the barrier to uniform reversal by the layered hexagonal structure, in meV per formula unit": {"r²SCAN+rVV10": -122.9, "r²SCAN": -120.2, "PBEsol": -123.6, "LDA": -132.4, "HSE06": -118.7, "methods_agree_on_the_sign": "yes"}, "the barrier on the lowest free path found, in meV per formula unit": {"r²SCAN+rVV10": -59.4, "r²SCAN": -56.1, "PBEsol": -59.3, "LDA": -64.1, "HSE06": -59.7, "methods_agree_on_the_sign": "yes"}, "the polarisation that reverses by the layered hexagonal structure, in μC/cm²": {"r²SCAN+rVV10": -40.3, "r²SCAN": -38.8, "PBEsol": -40.6, "LDA": -43.9, "methods_agree_on_the_sign": "yes"}}, "r²SCAN+rVV10_structure_at_the_top_by_the_layered_hexagonal_structure": {"cell_A": [[10.723, 0.0, 0.0], [0.0, 12.381, 0.0], [0.0, 0.0, 8.991]], "fractional_positions": {"Al": "0.9947 0.0066 0.9920; 0.1552 0.2439 0.9748; 0.9884 0.0024 0.4615; 0.1577 0.2499 0.4717; 0.9924 0.1726 0.7151; 0.1431 0.4051 0.7171; 0.9911 0.6613 0.2371; 0.9875 0.4961 0.4815; 0.9893 0.6566 0.7156; 0.3463 0.1840 0.2380; 0.5060 0.4176 0.2340; 0.5057 0.2596 0.4936; 0.5192 0.9265 0.2278; 0.5175 0.9221 0.7323; 0.8341 0.2479 0.9548; 0.6784 0.9928 0.4769; 0.8334 0.2456 0.4959; 0.6715 0.1671 0.7195; 0.8292 0.4127 0.7145; 0.6716 0.4926 0.9608; 0.8372 0.9114 0.2327; 0.6710 0.4984 0.4953; 0.8350 0.7465 0.4803; 0.6868 0.6611 0.7316", "Ca": "0.9921 0.1685 0.2275; 0.1554 0.4076 0.2221; 0.1760 0.9371 0.2307; 0.1656 0.9331 0.7255; 0.3427 0.0121 0.9781; 0.3509 0.0119 0.4756; 0.3287 0.1776 0.7176; 0.5048 0.4269 0.7275; 0.3218 0.4793 0.9780; 0.3269 0.6620 0.7308; 0.6788 0.0055 0.9797; 0.8399 0.7514 0.9747", "Hf": "0.9852 0.4919 0.9630; 0.1532 0.7559 0.9755; 0.1490 0.7491 0.4815; 0.5086 0.2578 0.9669; 0.5085 0.7456 0.9712; 0.3336 0.6621 0.2275; 0.3221 0.4816 0.4827; 0.5143 0.7495 0.4901; 0.6598 0.1641 0.2424; 0.8192 0.4134 0.2378; 0.6765 0.6596 0.2273; 0.8418 0.9212 0.7204", "N": "0.9778 0.9921 0.2379; 0.1822 0.2320 0.2328; 0.9871 0.1704 0.4834; 0.1390 0.4156 0.4766; 0.9818 0.0219 0.7009; 0.1366 0.2560 0.7045; 0.9932 0.1664 0.9546; 0.1321 0.3954 0.9556; 0.9719 0.5111 0.2220; 0.1530 0.7281 0.2276; 0.9838 0.6540 0.4726; 0.1399 0.9091 0.4712; 0.9849 0.4966 0.7162; 0.1372 0.7391 0.7207; 0.0082 0.6532 0.9704; 0.1413 0.9195 0.9772; 0.3932 0.0305 0.2282; 0.5053 0.2636 0.2290; 0.3402 0.2099 0.4653; 0.5140 0.4193 0.4662; 0.3696 0.9900 0.7260; 0.5274 0.2488 0.7229; 0.3270 0.2054 0.9809; 0.5232 0.4207 0.9864; 0.3508 0.4999 0.2306; 0.5100 0.7479 0.2247; 0.3338 0.6663 0.4694; 0.5334 0.9065 0.4666; 0.3002 0.4817 0.7041; 0.5350 0.7496 0.7239; 0.3304 0.6816 0.9878; 0.5153 0.9012 0.9840; 0.6816 0.9899 0.2434; 0.8119 0.2545 0.2245; 0.6707 0.1668 0.4794; 0.8282 0.4128 0.4795; 0.6715 0.0064 0.7053; 0.8279 0.2550 0.7176; 0.6798 0.1820 0.9712; 0.8188 0.4062 0.9666; 0.6579 0.4959 0.2334; 0.8415 0.7503 0.2410; 0.6785 0.6575 0.4699; 0.8329 0.9059 0.4780; 0.6925 0.5101 0.7162; 0.8372 0.7377 0.7065; 0.6677 0.6442 0.9777; 0.8562 0.9240 0.9646"}}, "run_times": ["one route's r²SCAN+rVV10 relaxations and elastic bands in our DFT code, with starts and steps from PET-MAD (96 atoms): 2,726 s on 8 vCPUs (Intel Xeon).", "a search for paths with PET-MAD, and its r²SCAN+rVV10 saddles in our DFT code, 2 runs (96 atoms): 3,392 to 7,395 s each on 16 vCPUs (Intel Xeon).", "r²SCAN+rVV10 single points in our DFT code, with a search for lower electronic states and Bader charges (96 atoms): 1,357 s on 8 vCPUs (Intel Xeon).", "the phases, bands and saddle relaxed again in r²SCAN, in our DFT code, with steps from PET-MAD (96 atoms): 1,147 s on 8 vCPUs (Intel Xeon).", "r²SCAN single points in our DFT code, with a search for lower electronic states (96 atoms): 723 s on 8 vCPUs (Intel Xeon).", "the phases, bands and saddle relaxed again in PBEsol, in our DFT code, with steps from PET-MAD (96 atoms): 738 s on 8 vCPUs (Intel Xeon).", "PBEsol single points in our DFT code, with a search for lower electronic states (96 atoms): 102 s on 8 vCPUs (AMD EPYC).", "the phases, bands and saddle relaxed again in LDA, in our DFT code, with steps from PET-MAD (96 atoms): 800 s on 8 vCPUs (Intel Xeon).", "LDA single points in our DFT code, with a search for lower electronic states (96 atoms): 89 s on 8 vCPUs (AMD EPYC).", "HSE06 single points in our DFT code, with a search for lower electronic states (96 atoms): 3,271 s on 16 vCPUs (AMD EPYC).", "r²SCAN+rVV10 single points in our DFT code, with a search for lower electronic states and Berry phases (96 atoms): 963 s on 8 vCPUs (AMD EPYC).", "r²SCAN single points in our DFT code, with a search for lower electronic states and Berry phases (96 atoms): 1,610 s on 8 vCPUs (Intel Xeon).", "PBEsol single points in our DFT code, with a search for lower electronic states and Berry phases (96 atoms): 242 s on 8 vCPUs (Intel Xeon).", "LDA single points in our DFT code, with a search for lower electronic states and Berry phases (96 atoms): 400 s on 8 vCPUs (Intel Xeon)."]}